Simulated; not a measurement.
{"formula": "C14H4S12", "space_group": "P-1", "property": "relaxed structure and formation energy", "method": {"name": "r²SCAN+rVV10", "program": "dft", "known_error": "On molecular and organic crystals with hydrogen in our tests, none with a Hubbard U, it put 14 formation energies 0.1 eV per atom below their measured enthalpies, and made volumes 5% too small, on average. Its competing phases and elements may have used any of our builds. Put on one zero, their energies agreed within 0.13 meV per atom in nine of ten, but about one magnetic run in fifty ended in another state."}, "notes": ["The hull is built from a list of measured and predicted phases of these elements, in the same method. Most of those were relaxed by a learned potential and then loosely by DFT, which in a few left the potential's cell as it was.", "The cohesive energy is relative to free atoms, and not to free molecules.", "An organic compound can lie far above the hull and still keep, since its bonds change only over high barriers.", "A label such as C1 counts that element's sites, in the structure's order.", "The formation energy is relative to graphite, H₂ molecules and orthorhombic S₈.", "Our list of phases has no other structure of this formula, so none was compared."], "caution": "Some of these results are doubtful; see the notes after them.", "values": {"formation_energy_eV_per_atom": 0.322, "energy_above_hull_meV_per_atom": 365, "cohesive_energy_eV_per_atom": 4.82, "band_gap_eV": 1.17, "gap_is_direct": false, "least_direct_gap_eV": 1.2, "density_g_per_cm3": 2.05, "volume_Å3_per_atom": 15.04, "magnetic_order": "none", "dimensions_of_bonding": 0, "is_polar": false, "nearest_neighbours_Å": {"C–H": 1.08, "C–C": 1.33, "C–S": 1.74}, "neighbours": {"C1, C4, C5, C6 and C7": "1 C at 1.35 Å and 2 S at 1.74 to 1.77 Å", "C2 and C3": "1 H at 1.08 to 1.09 Å, 1 C at 1.33 Å and 1 S at 1.76 Å (C–C–S 123°)", "H1 and H2": "1 C at 1.08 to 1.09 Å", "S1, S2, S3, S4, S5 and S6": "2 C at 1.74 to 1.77 Å (94 to 100° apart)"}, "lowest_mixture_of_other_formulas": [{"formula": "C", "share_of_atoms": 0.433}, {"formula": "S", "share_of_atoms": 0.4}, {"formula": "CH4", "space_group": "I-43m", "share_of_atoms": 0.167, "formation_energy_eV_per_atom": -0.258, "structure_is_from": "the Materials Project"}], "energy_above_that_mixture_meV_per_atom": 365}, "measured": ["The calculation began from the structure of COD 7218742 (Fang et al., CrystEngComm, 2015, doi:10.1039/C4CE01928H).", "Measured: volume 15.67 Å³/atom (292 K, diffraction)."], "structure": {"cell": {"a": 6.149, "b": 6.371, "c": 12.144, "alpha": 97.68, "beta": 103.71, "gamma": 97.61}, "sites": [["C", "2i", 0.0014, 0.0953, 0.4818], ["C", "2i", 0.228, 0.494, 0.9727], ["C", "2i", 0.2323, 0.3061, 1.0085], ["C", "2i", 0.2626, 0.9016, 0.3839], ["C", "2i", 0.3161, 0.3267, 0.7765], ["C", "2i", 0.3208, 0.1359, 0.8125], ["C", "2i", 0.4014, 0.8481, 0.3173], ["H", "2i", 0.2707, 0.2948, 0.0991], ["H", "2i", 0.2614, 0.6449, 0.0321], ["S", "2i", 0.1597, 0.7268, 0.4682], ["S", "2i", 0.166, 0.1507, 0.3875], ["S", "2i", 0.1682, 0.5193, 0.8264], ["S", "2i", 0.1818, 0.059, 0.9146], ["S", "2i", 0.4878, 0.0195, 0.2279], ["S", "2i", 0.4966, 0.5998, 0.3059]], "relaxed_in": "r²SCAN+rVV10", "before_relaxation": {"source": "a measured one from the Crystallography Open Database", "space_group": "P-1", "cell": {"a": 6.221, "b": 6.442, "c": 12.32, "alpha": 96.92, "beta": 103.82, "gamma": 97.07}, "sites": [["C", "2i", 0.0024, 0.0935, 0.4824], ["C", "2i", 0.2245, 0.4849, 0.9613], ["C", "2i", 0.2262, 0.2992, 0.9958], ["C", "2i", 0.2565, 0.9023, 0.385], ["C", "2i", 0.3323, 0.3272, 0.774], ["C", "2i", 0.3342, 0.1406, 0.8101], ["C", "2i", 0.3888, 0.8469, 0.3172], ["H", "2i", 0.25, 0.292, 0.064], ["H", "2i", 0.259, 0.608, 0.008], ["S", "2i", 0.1599, 0.7302, 0.4702], ["S", "2i", 0.1658, 0.151, 0.39], ["S", "2i", 0.1779, 0.5161, 0.818], ["S", "2i", 0.1878, 0.059, 0.906], ["S", "2i", 0.4735, 0.0153, 0.2278], ["S", "2i", 0.4796, 0.5987, 0.3055]]}}, "notes_on_the_results": {"notes": ["DFT reaches this structure both by itself and after a learned potential has taken the relaxation's first steps. No distortion of lower symmetry was looked for, except any that an order of spins or orbitals brings, so the crystal may be unstable against one.", "The strongest bonds, judged by their lengths, form separate C₁₄H₄S₁₂ groups, and the shortest contact between those is H–S at 2.77 Å. Between atoms other than H it is C–C at 3.04 Å.", "No moments survive from a start with parallel spins.", "The band gap is indirect, from a point near k = (0.01, 0.11, 0.17) to the zone-boundary point k = (0, 0.5, −0.5). The least direct gap lies at the zone-boundary point k = (0, 0.5, 0). Here k is in the reciprocal axes of the conventional cell.", "In our tests on crystals of molecules, so narrow a gap in r²SCAN+rVV10 was typically 25 to 40% narrower than HSE06's, which may itself be too narrow."]}, "run_times": {"relaxation_and_ground_state": ["The learned potential PET-MAD, first guess at the structure, which DFT may not use (30 atoms): 31 s on 4 vCPUs (AMD EPYC).", "r²SCAN+rVV10 single point, 2 runs (30 atoms, 24 k-points, spin-polarised): 12 to 13 s each on 16 vCPUs (AMD EPYC).", "r²SCAN+rVV10 relaxation, 4 runs (30 atoms): from 10 s (24 k-points, 2 steps) to 26 s (24 k-points, 15 steps) on 16 vCPUs (AMD EPYC), summing to 73 s.", "r²SCAN+rVV10 single point with band energies, 3 runs (30 atoms, 24 k-points): from 10 s (bands at 30 k-points) to 14 s (bands at 69 k-points) on 16 vCPUs (AMD EPYC), summing to 38 s.", "Together these used 38 vCPU-minutes."]}}